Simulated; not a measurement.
{"formula": "RbBa2CrCl8", "space_group": "P-1", "property": "magnetic ground state among collinear orders", "method": {"name": "r²SCAN+U+rVV10 (U = 1 eV on Cr)", "program": "dft", "known_error": "On oxides and halides with a U in our tests, it told rightly whether a magnet has a net moment or is an antiferromagnet in 158 of 184, missed measured ordered moments by 0.3 μB on average, and gave an order to 10 of 11 that really have none. Its competing phases and elements may have used any of our builds. Put on one zero, their energies agreed within 0.13 meV per atom in nine of ten, but about one magnetic run in fifty ended in another state."}, "notes": ["The moments are spins alone, and a site's is that within a sphere whose radius is about 0.4 of its atom's shortest bond.", "In our tests on five chlorides and bromides, the gap in r²SCAN with a U was up to 1.5 eV too narrow."], "caution": "Some of these results are doubtful; see the notes after them.", "structure": {"cell": {"a": 6.63, "b": 6.118, "c": 9.073, "alpha": 66.85, "beta": 88.12, "gamma": 83.05}, "sites": [["Rb", "1a", 0, 0, 0], ["Ba", "2i", 0.4765, 0.6146, 0.7144], ["Cr", "1g", 0, 0.5, 0.5], ["Cl", "2i", 0.0133, 0.4071, 0.2708], ["Cl", "2i", 0.2379, 0.7693, 0.3811], ["Cl", "2i", 0.2673, 0.1884, 0.623], ["Cl", "2i", 0.6027, 0.7607, 0.9693]], "relaxed_in": "r²SCAN+U+rVV10 (U = 1 eV on Cr)", "starting_structure": "a calculated one from the Alexandria database"}, "values": {"magnetic_order": "antiferromagnetic", "kind_of_order_is_decided_in_this_method": true, "net_moment_μB_per_formula_unit": 0.0, "site_moments_μB": {"Cr": [2.73, -2.73]}, "list_of_orders": [{"order": "the ground state's order (spins opposed in all of the Cr–Cr pairs at 6.12 Å, all at 6.63 Å and all at 8.72 Å)", "energy_meV_per_magnetic_atom": -1.3}, {"order": "spins opposed in all of the Cr–Cr pairs at 6.12 Å, all at 6.63 Å and none at 8.72 Å", "energy_meV_per_magnetic_atom": -1.3}, {"order": "spins opposed in none of the Cr–Cr pairs at 6.12 Å, all at 6.63 Å and none at 8.72 Å", "energy_meV_per_magnetic_atom": -1.0}, {"order": "spins opposed in none of the Cr–Cr pairs at 6.12 Å, all at 6.63 Å and all at 8.72 Å", "energy_meV_per_magnetic_atom": -1.0}, {"order": "parallel spins", "energy_meV_per_magnetic_atom": 0}]}, "ground_state": {"method": "r²SCAN+U+rVV10", "program": "dft", "energy_above_hull_meV_per_atom": 64}, "notes_on_the_results": {"notes": ["By their coarse meshes of k-points, the list's energies can be several meV off.", "The crystal's relaxation moved far from the starting structure.", "Spins are opposed in all of the Cr–Cr pairs at 6.12 Å and in all at 6.63 Å. The spins form alternating (110) layers, 4.5 Å apart. With its spins parallel, the net moment is 3.00 μB per formula unit, which counts the spin outside the spheres too.", "This is the lowest state found from 13 collinear starts. The list's distances and energies, per Cr, are from rougher runs with fewer k-points, on the structure relaxed from parallel spins. With the full k-points, and relaxed only where that promised a gain, this state lies 1.3 meV per Cr below parallel spins. Relaxing this order promised next to no gain, so its structure is the one to which the parallel start relaxed. The list leaves out further states, from −0.3 up."]}}